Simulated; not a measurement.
{"formula": "Na2SrVCl6", "space_group": "R3", "property": "band gap", "method": {"name": "HSE06, without phonons or spin–orbit coupling", "program": "dft", "known_error": "In our tests on 44 magnetic insulators of 3d metals, HSE06 missed the measured gap, mostly an edge of absorption, by 0.7 eV on average, and was usually too wide."}, "notes": ["Excitations within a partly filled d shell can absorb light far below this gap.", "Coordinates of k are in the reciprocal axes of the conventional cell.", "The remaining notes are on the crystal's structure and ground state.", "r²SCAN+U+rVV10 can choose the wrong magnetic order, or give one to a crystal that really has none."], "caution": "The crystal's structure or ground state is in some doubt; see the notes after the results.", "values": {"band_gap_eV": 4.44, "gap_type": "direct", "valence_top_at": "zone-boundary point k = (0, 0.5, 1)", "conduction_bottom_at": "zone-boundary point k = (0, 0.5, 1)", "least_direct_gap_eV": 4.44, "sizes_of_the_largest_moments_within_atomic_spheres_μB": {"V": 2.53}}, "structure": {"cell": {"a": 6.855, "c": 18.426}, "sites": [["Na", "3a", 0, 0, 0], ["Na", "3a", 0, 0, 0.4916], ["Sr", "3a", 0, 0, 0.1973], ["V", "3a", 0, 0, 0.6893], ["Cl", "9b", 0.0101, 0.3687, 0.4293], ["Cl", "9b", 0.0432, 0.662, 0.2712]], "relaxed_in": "r²SCAN+U+rVV10 (U = 1 eV on V)", "starting_structure": "a calculated one from the Alexandria database"}, "ground_state": {"method": "r²SCAN+U+rVV10", "program": "dft", "energy_above_hull_meV_per_atom": 57, "band_gap_eV": 3.34, "magnetic_order": "ferromagnetic", "kind_of_order_is_decided_in_this_method": false}, "notes_on_the_results": {"notes": ["Both edges belong to the majority spin.", "The remaining notes are on the crystal's structure and ground state.", "The magnetic order is undecided, since the lowest states are too close to rank with confidence.", "The gap depends on the order: in r²SCAN+U+rVV10 and on the same k-points, another state, with opposed spins and no net moment, has a gap that is 0.06 eV wider."]}, "run_times": {"this_property": ["HSE06 single point with band energies (10 atoms, 25 k-points, bands at 3 k-points, spin-polarised): 33 s on 16 vCPUs (Intel Xeon)."]}}